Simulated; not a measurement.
{"formula": "Ca6Sn2Ge", "space_group": "P-62m", "property": "refractive index and optical absorption", "method": {"name": "r²SCAN with spin–orbit coupling, by independent particles, with the shift that would give HSE06's gap without the coupling, and without excitons, local fields or phonons", "program": "dft"}, "notes": ["Optical spectrum by independent particles, in the DFT code with r²SCAN and spin–orbit coupling, on the structure that r²SCAN relaxed, without excitons, local fields or phonons. Each transition is smeared by 0.1 eV, which limits how well an onset is placed."], "caution": "Some of these results are doubtful; see the notes after them.", "values": {"refractive_index_at_589_nm": null, "onset_of_direct_absorption_at_1_per_μm_eV": null}, "structure": {"cell": {"a": 8.243, "c": 4.709}, "sites": [["Ca", "3f", 0.2473, 0, 0], ["Ca", "3g", 0.5864, 0, 0.5], ["Sn", "2c", "1/3", "2/3", 0], ["Ge", "1b", 0, 0, 0.5]], "relaxed_in": "r²SCAN", "starting_structure": "a calculated one from the Alexandria database"}, "ground_state": {"method": "r²SCAN", "program": "dft", "energy_above_hull_meV_per_atom": 34, "magnetic_order": "none"}, "notes_on_the_results": {"notes": ["Since the unshifted direct gap with the coupling is so narrow, none of the figures in these notes is given as a value.", "Every transition is moved up by 0.19 eV, which without the coupling would make the least direct gap 0.34 eV, as in HSE06. The coupling narrows r²SCAN's least direct gap by 0.02 eV, to 0.13 eV, which the shift makes 0.33 eV. It narrows r²SCAN's band gap by 0.02 eV, and the same change turns the 0.19 eV in HSE06 into 0.17 eV.", "Averaged over polarisations, absorption reaches 1 per μm (10⁴ cm⁻¹) at 0.33 eV, which is 0.15 eV above the band gap of 0.17 eV, and 10 per μm at 1.45 eV. At 589 nm (2.10 eV) it is 69 per μm.", "Some polarisation reaches 1 per μm at 0.33 eV, and at 0.97 eV all of them do, a spread of 0.64 eV. By axis, it is first reached at 0.97 eV across c and 0.33 eV along c.", "Up to 7 eV, the mean ε₂ has a peak of 26 at 2.1 eV.", "With the ions held, the mean permittivity is 23.21 in the static limit, for a long-wave index of 4.82 and a birefringence of 2.375. At 589 nm the mean refractive index is 4.21 (4.31 across c and 4.15 along c), with a birefringence of 0.163. That photon's energy lies above the direct gap, so the index there is the real part of a complex one, and can change fast with the wavelength. The mean index doesn't rise from 656 nm to 486, where it is 4.93 and 2.79, so it has no Abbe number.", "Sunlight (AM1.5G) offers 69.0 mA/cm² above the band gap of 0.17 eV, of which a film 500 nm thick on a mirror, with no reflection at its front, absorbs 68.3 by direct transitions. With only the radiative loss of a perfect absorber with that gap, the film's efficiency would be 0.9%.", "Without the coupling, by the same functional and shift, absorption would reach 1 per μm at 0.34 eV, which is 0.15 eV above its band gap of 0.19 eV; the spread between polarisations would be 0.67 eV; at 589 nm the absorption would be 74 per μm and the index 4.26; the film's efficiency would be 1.2%.", "The shift exceeds the unshifted direct gap with the coupling, so the strength of the absorption near the edge is uncertain. The coupling could be strong enough here to have inverted the bands, which this crystal's symmetry wouldn't show. If it has, this isn't an ordinary insulator's spectrum. With the coupling the unshifted direct gap is under 0.15 eV. In this sum one k-point at so narrow a gap stands for its whole cell of the mesh, or is missed, so the absorption near the edge and the permittivity can be out several times over.", "The remaining notes are on the crystal's structure and ground state.", "In r²SCAN, a gap as narrow as this crystal's is often half the real one, or less."], "on_the_method": {"known_error": "Our tests don't cover a spectrum that fails its checks."}}, "run_times": {"this_property": ["r²SCAN single point, 2 runs (9 atoms): 8 s (45 k-points) and 18 s (200 k-points) on 4 vCPUs (AMD EPYC).", "HSE06 single point with band energies, 3 runs (9 atoms, 96 k-points): from 41 s (bands at 2 k-points) to 55 s (bands at 3 k-points) on 16 vCPUs (AMD EPYC), summing to 2.3 min.", "r²SCAN+SOC single point with band energies (9 atoms, 112 k-points, with a search for the band edges over many further k-points): 16 s on 16 vCPUs (AMD EPYC).", "r²SCAN+SOC ground state and band symmetries (9 atoms, 96 k-points): 49 s on 16 vCPUs (AMD EPYC).", "r²SCAN+SOC single point with independent-particle optics (9 atoms, 200 k-points, 12,800-point k-mesh for the optics, 158 empty bands): 70 min on 32 vCPUs (Intel Xeon).", "r²SCAN single point with independent-particle optics (9 atoms, 200 k-points, 12,800-point k-mesh for the optics, 79 empty bands): 6.3 min on 16 vCPUs (AMD EPYC).", "r²SCAN single point with independent-particle optics (9 atoms, 243 k-points, 79 empty bands): 16 min on 4 vCPUs (AMD EPYC).", "Together these used 41 vCPU-hours."]}}